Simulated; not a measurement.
{"material": "amorphous SiO₂/largely crystalline HfO₂ with an oxide layer of 75% Sr and 25% Mg", "family": "dipole layers between amorphous silica and largely crystalline hafnia", "design": {"dopant": "Mg", "codopant": "Sr", "share": 75}, "added_cations_1e14_per_cm2": {"Mg": 1.81, "Sr": 5.44}, "method": "Learned potentials made this structure. NEP89 quenched the two films, and PET-MAD relaxed them, and then, with every mass set to 25 u, melted the middle of the stack at 5000 K, held it at 3200 K for 4.5 ps, cooled it to 1400 K in 9 ps and then to 100 K, and relaxed it. r²SCAN at 500 eV (PAW, Γ point, dipole correction) then relaxed it for up to 12 steps, towards 0.12 eV/Å. Atoms tagged 0 stayed where the potentials put them, and those tagged 2 moved as one body. The undoped stacks' and crystalline oxides' values were calculated beforehand in the DFT code, with the same PAW files. A threshold shift is the vacuum step of a blank, which is the same stack with a layer of HfO₂, less this stack's.", "check_against_measurements": "This method missed its check: for six elements, differences between mean shifts were 0.32 V off, where 0.25 was allowed and predicting no change gives 0.44. That supports a large change's direction, and not its size. The other quantities are unchecked. Measured with Sr alone, in other stacks: the most negative of five caps of unknown dose (Kirsch et al., Applied Physics Letters, 2008), whose shifts were 0.25 to 0.6 V in size (Sivasubramani et al., VLSI Symposium 2007).", "limits": "There is no silicon channel, gate metal or fixed charge, and the layer was put at the interface by hand. The potentials have no explicit long-range electrostatics. PET-MAD's energies favour large dipoles more than r²SCAN's do, so it probably exaggerates differences between layers. The slab's free faces can set its gap. The melt's height is fixed by an assumed volume for each oxide, which the added thickness mostly repeats.", "note": "This is one small glass. Its step scatters from glass to glass by 0.6 to 1.2 V, depending on the layer, so only the mean of many is a prediction. A state's shares are as the DFT code divides it among the atoms, and another division would give other shares.", "zero_of_the_shifts": "The blank only adds HfO₂ to HfO₂, which should shift nothing, yet its vacuum step lies 0.26 ± 0.05 V from that of the stack with no layer, for an unknown cause. So the zero of these shifts is unsure by about that much, and those from the blank were mostly more negative than the measured ones.", "threshold_shift_of_all_cells_V": {"mean": -1.016, "standard_error": 0.078, "cells": 127, "mean_from_the_stack_with_no_layer": -0.744}, "r2SCAN": {"vacuum_step_hafnia_less_silica_eV": 0.536, "slab_gap_eV": 3.122, "highest_filled_state_shares": {"O": 0.92, "Si": 0.01, "Hf": 0.0, "Mg": 0.01, "Sr": 0.06}, "lowest_empty_state_shares": {"O": 0.7, "Si": 0.25, "Hf": 0.0, "Mg": 0.0, "Sr": 0.04}, "threshold_shift_V": -2.162, "largest_force_left_eV_per_angstrom": 0.551, "dopants": {"Mg": {"effective_coordination_number": 4.74, "oxygen_bond_angstrom": 2.079, "share_of_its_oxygens_on_Si": 0.1, "share_of_its_oxygens_on_Hf": 0.8}, "Sr": {"effective_coordination_number": 4.82, "oxygen_bond_angstrom": 2.505, "share_of_its_oxygens_on_Si": 0.46, "share_of_its_oxygens_on_Hf": 0.62}}, "Si_O_Si_bridges": 44, "oxygens_on_one_Si": 8, "O_O_bonds": 0}, "structure_from_the_learned_potentials": {"cell_angstrom": [10.5, 10.5, 29.0], "elements": "O Si O O O O O O O O O O O Si Si Si O O Si Si O O O O Si Si O Si Si O Si O Si O O O O Si O Si Si O O O Si O O O O O Si O O O O O O O Si O Si O Si O O Si Si Si Si O O O O Hf O O O Hf O O O Hf O O Hf O O Hf Hf O O Hf O O O O Hf O O O O Hf Hf O Hf O Hf Hf O Hf O O O Hf O O Hf O O Hf O O O Hf Hf O Hf O O O O Hf Hf O O Hf O O O O O Hf O O O Mg Sr Sr O Sr O O Sr O Sr O O O Mg Sr", "tags": "1001100011101111001100100000111001101100011111010110100111100001110011001211212221112211222111111221212222212112122211212211211122122112211122211111111111111111", "positions_angstrom": [[9.008, 10.428, 12.105], [8.002, 7.991, 6.153], [7.133, 3.147, 7.524], [7.716, 6.63, 9.657], [2.425, 5.857, 11.205], [8.863, 3.274, 5.616], [6.727, 7.056, 5.766], [1.797, 2.548, 8.603], [8.921, 7.879, 12.7], [3.3, 3.96, 12.731], [4.217, 8.059, 16.28], [3.029, 1.208, 6.689], [0.629, 8.969, 11.589], [8.534, 1.028, 13.165], [9.981, 3.204, 11.885], [5.698, 7.417, 16.256], [7.755, 9.486, 5.491], [6.931, 1.698, 5.267], [4.29, 3.361, 11.584], [4.007, 0.354, 12.187], [6.109, 5.636, 7.899], [7.339, 0.576, 7.627], [0.004, 2.447, 10.589], [2.779, 5.827, 8.505], [5.842, 5.8, 6.312], [6.678, 1.872, 8.394], [9.803, 2.257, 8.072], [6.895, 0.259, 6.069], [4.316, 9.113, 9.717], [1.832, 5.718, 14.015], [2.035, 5.039, 12.594], [10.271, 7.116, 8.284], [10.006, 3.238, 6.753], [2.732, 8.769, 10.033], [7.207, 1.762, 12.562], [5.298, 10.439, 6.071], [3.665, 3.826, 10.162], [7.109, 2.86, 11.39], [10.113, 4.796, 7.199], [2.876, 5.554, 6.905], [8.895, 7.682, 8.943], [7.045, 2.161, 9.941], [5.88, 3.888, 11.748], [5.522, 8.085, 9.317], [9.507, 8.941, 11.675], [2.43, 0.304, 11.697], [8.03, 8.326, 7.738], [0.544, 4.31, 12.358], [1.516, 6.285, 6.32], [4.507, 1.804, 11.624], [1.645, 9.826, 10.673], [4.183, 9.732, 8.237], [8.468, 3.821, 11.545], [0.881, 2.665, 6.104], [4.234, 6.1, 6.181], [9.11, 8.738, 10.109], [2.252, 7.09, 18.022], [4.798, 9.861, 11.086], [3.413, 5.425, 9.963], [3.01, 3.944, 6.711], [10.464, 6.344, 6.86], [6.355, 4.455, 5.497], [4.367, 0.51, 7.274], [9.709, 2.218, 13.166], [0.844, 0.25, 9.535], [6.112, 6.587, 9.23], [2.219, 2.569, 7.023], [7.271, 3.165, 5.911], [0.465, 1.812, 9.182], [4.97, 5.939, 10.228], [9.401, 7.14, 5.854], [5.075, 1.674, 8.177], [5.62, 9.648, 18.097], [9.215, 10.065, 23.305], [0.333, 9.963, 19.604], [2.18, 4.418, 17.864], [5.715, 8.602, 21.912], [9.294, 5.957, 19.493], [2.215, 0.824, 21.725], [2.216, 3.35, 21.913], [7.466, 0.859, 23.681], [7.463, 8.588, 18.325], [0.324, 2.498, 16.302], [7.463, 9.892, 19.913], [7.464, 7.483, 22.201], [3.964, 6.109, 23.672], [9.277, 7.497, 18.017], [4.008, 3.093, 18.197], [2.216, 10.067, 23.306], [3.966, 8.917, 23.733], [9.213, 0.819, 21.722], [5.646, 0.526, 19.656], [7.451, 1.962, 20.076], [5.922, 4.439, 17.818], [0.5, 1.978, 20.09], [7.459, 7.235, 19.977], [7.512, 3.196, 18.392], [3.966, 0.859, 23.676], [2.216, 8.6, 21.914], [9.29, 4.541, 17.893], [5.716, 6.076, 21.72], [2.227, 5.803, 19.557], [3.965, 2.234, 22.206], [9.215, 3.345, 21.917], [5.715, 4.818, 23.302], [7.462, 3.669, 23.731], [3.964, 7.485, 22.203], [0.533, 3.208, 18.389], [7.464, 8.917, 23.728], [3.841, 8.511, 18.356], [3.992, 1.945, 20.041], [0.467, 3.666, 23.731], [7.539, 4.72, 19.795], [5.716, 10.068, 23.305], [9.217, 8.596, 21.913], [0.463, 6.107, 23.681], [9.156, 0.53, 19.665], [3.889, 9.915, 19.914], [9.219, 6.069, 21.72], [2.152, 0.508, 19.618], [2.21, 6.073, 21.722], [3.966, 3.668, 23.731], [4.037, 4.695, 19.595], [9.32, 1.115, 16.319], [0.465, 7.48, 22.207], [6.99, 8.367, 16.104], [5.788, 5.769, 19.555], [8.588, 10.193, 17.635], [0.466, 8.916, 23.733], [7.465, 6.11, 23.673], [5.764, 1.868, 18.138], [2.215, 4.817, 23.304], [7.464, 2.232, 22.207], [0.499, 7.171, 20.076], [2.233, 1.889, 18.161], [0.466, 2.231, 22.205], [5.715, 3.351, 21.911], [4.205, 0.251, 13.752], [0.481, 4.699, 19.787], [9.281, 1.985, 18.259], [5.718, 0.825, 21.724], [9.215, 4.816, 23.305], [0.463, 0.857, 23.677], [7.681, 2.792, 16.282], [8.342, 5.556, 14.735], [0.651, 8.379, 18.479], [2.225, 0.828, 15.866], [9.162, 8.331, 15.182], [5.857, 7.065, 17.92], [3.286, 5.565, 15.936], [4.028, 7.209, 19.998], [2.289, 9.712, 17.932], [7.392, 6.039, 12.719], [5.667, 6.069, 15.361], [10.296, 4.522, 15.22], [4.001, 2.811, 16.223], [0.089, 10.258, 15.698], [8.168, 0.515, 14.63], [7.018, 4.717, 15.936], [5.786, 1.131, 15.689]]}, "structure_after_r2SCAN": {"cell_angstrom": [10.5, 10.5, 29.0], "elements": "O Si O O O O O O O O O O O Si Si Si O O Si Si O O O O Si Si O Si Si O Si O Si O O O O Si O Si Si O O O Si O O O O O Si O O O O O O O Si O Si O Si O O Si Si Si Si O O O O Hf O O O Hf O O O Hf O O Hf O O Hf Hf O O Hf O O O O Hf O O O O Hf Hf O Hf O Hf Hf O Hf O O O Hf O O Hf O O Hf O O O Hf Hf O Hf O O O O Hf Hf O O Hf O O O O O Hf O O O Mg Sr Sr O Sr O O Sr O Sr O O O Mg Sr", "tags": "1001100011101111001100100000111001101100011111010110100111100001110011001211212221112211222111111221212222212112122211212211211122122112211122211111111111111111", "positions_angstrom": [[9.153, 10.53, 11.774], [8.002, 7.991, 6.153], [7.133, 3.147, 7.524], [7.753, 6.617, 9.647], [2.435, 5.98, 11.148], [8.863, 3.274, 5.616], [6.727, 7.056, 5.766], [1.797, 2.548, 8.603], [9.077, 7.919, 12.602], [3.453, 4.275, 12.832], [5.155, 7.95, 15.741], [3.029, 1.208, 6.689], [0.729, 8.937, 11.514], [8.74, 0.99, 12.989], [10.054, 3.237, 11.823], [6.489, 7.025, 15.759], [7.755, 9.486, 5.491], [6.931, 1.698, 5.267], [4.357, 3.482, 11.69], [4.197, 0.331, 12.109], [6.109, 5.636, 7.899], [7.339, 0.576, 7.627], [0.088, 2.43, 10.562], [2.779, 5.827, 8.505], [5.842, 5.8, 6.312], [6.678, 1.872, 8.394], [9.803, 2.257, 8.072], [6.895, 0.259, 6.069], [4.424, 9.117, 9.681], [1.714, 5.976, 13.906], [2.051, 5.207, 12.546], [10.271, 7.116, 8.284], [10.006, 3.238, 6.753], [2.88, 8.739, 10.083], [7.354, 1.744, 12.54], [5.298, 10.439, 6.071], [3.664, 3.861, 10.261], [7.199, 2.869, 11.388], [10.113, 4.796, 7.199], [2.876, 5.554, 6.905], [8.895, 7.682, 8.943], [6.998, 2.17, 9.94], [5.976, 3.913, 11.737], [5.609, 8.09, 9.263], [9.604, 8.984, 11.563], [2.595, 0.231, 11.72], [8.03, 8.326, 7.738], [0.695, 4.294, 12.235], [1.516, 6.285, 6.32], [4.475, 1.924, 11.862], [1.775, 9.814, 10.667], [4.183, 9.732, 8.237], [8.566, 3.794, 11.375], [0.881, 2.665, 6.104], [4.234, 6.1, 6.181], [9.165, 8.78, 10.02], [3.217, 6.738, 17.487], [5.002, 10.047, 10.877], [3.428, 5.452, 9.961], [3.01, 3.944, 6.711], [10.464, 6.344, 6.86], [6.355, 4.455, 5.497], [4.367, 0.51, 7.274], [9.873, 2.2, 13.067], [0.977, 0.24, 9.523], [6.151, 6.578, 9.23], [2.219, 2.569, 7.023], [7.271, 3.165, 5.911], [0.49, 1.781, 9.172], [4.982, 5.966, 10.207], [9.401, 7.14, 5.854], [5.075, 1.674, 8.177], [6.604, 9.304, 17.531], [10.191, 9.672, 22.76], [1.302, 9.595, 19.076], [3.154, 4.061, 17.345], [6.691, 8.209, 21.367], [10.255, 5.565, 18.985], [3.191, 0.432, 21.18], [3.192, 2.957, 21.369], [8.442, 0.466, 23.136], [8.41, 8.165, 17.759], [1.15, 2.179, 15.798], [8.428, 9.476, 19.346], [8.44, 7.09, 21.657], [4.939, 5.716, 23.128], [10.248, 7.081, 17.449], [4.974, 2.802, 17.663], [3.191, 9.674, 22.762], [4.942, 8.524, 23.188], [10.189, 0.426, 21.178], [6.622, 0.164, 19.122], [8.403, 1.557, 19.539], [6.85, 4.077, 17.377], [1.52, 1.607, 19.528], [8.408, 6.848, 19.392], [8.472, 2.85, 17.9], [4.941, 0.466, 23.132], [3.191, 8.207, 21.37], [10.241, 4.133, 17.449], [6.692, 5.683, 21.175], [3.187, 5.428, 19.042], [4.941, 1.841, 21.661], [10.191, 2.952, 21.372], [6.691, 4.426, 22.757], [8.438, 3.276, 23.187], [4.94, 7.092, 21.659], [1.499, 2.824, 17.851], [8.44, 8.524, 23.184], [4.788, 8.168, 17.849], [4.945, 1.578, 19.489], [1.442, 3.273, 23.187], [8.49, 4.349, 19.31], [6.692, 9.675, 22.76], [10.193, 8.203, 21.369], [1.438, 5.714, 23.137], [10.107, 0.104, 19.14], [4.856, 9.554, 19.355], [10.194, 5.676, 21.176], [3.126, 0.176, 19.06], [3.185, 5.68, 21.178], [4.942, 3.276, 23.187], [4.98, 4.318, 19.11], [10.08, 0.798, 15.813], [1.44, 7.087, 21.662], [7.922, 7.751, 15.54], [6.724, 5.397, 19.051], [9.548, 9.743, 17.056], [1.442, 8.523, 23.188], [8.44, 5.717, 23.128], [6.701, 1.502, 17.616], [3.191, 4.424, 22.76], [8.44, 1.839, 21.662], [1.464, 6.788, 19.536], [3.237, 1.535, 17.545], [1.441, 1.838, 21.661], [6.691, 2.958, 21.366], [4.594, -0.09, 13.583], [1.458, 4.317, 19.254], [10.226, 1.571, 17.765], [6.694, 0.432, 21.18], [10.191, 4.424, 22.761], [1.439, 0.464, 23.132], [8.613, 2.412, 15.854], [8.403, 4.624, 14.078], [1.617, 8.002, 17.983], [2.911, 0.455, 15.338], [10.27, 7.925, 14.782], [6.64, 6.703, 17.402], [3.732, 5.43, 15.397], [4.972, 6.839, 19.477], [3.213, 9.36, 17.387], [7.46, 6.089, 12.681], [6.111, 5.729, 14.864], [10.378, 4.126, 15.038], [5.25, 2.7, 15.653], [0.802, 10.032, 14.925], [8.608, 0.186, 14.353], [7.013, 3.812, 15.26], [6.403, 0.286, 15.435]]}, "run_times": ["melt and quench of 2 cells with the learned potential PET-MAD, 64 runs (160 atoms): 2,063 to 6,401 s each on 4 vCPUs (AMD EPYC, Intel Xeon).", "r²SCAN relaxation, 127 runs (160 atoms): 87 to 799 s each on 16 vCPUs (AMD EPYC, Intel Xeon).", "HSE06 single point, 4 runs (160 atoms): 402 to 529 s each on 16 vCPUs (AMD EPYC)."]}